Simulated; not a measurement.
{"step": "Al(CH3)2Cl* → Al(CH3)Cl* + CH3*", "covered_by": "O*, 12 in the cell, or 11.2 a nm²", "face": "RuAl(100)", "about": "Part of a network of reactions for the thermal atomic layer deposition of RuAl on itself. The slab was cut from the crystal at rev-vdW-DF2's lattice (a = 2.993 Å), and is 8.8 Å thick, with its lowest 57% of atoms held and Al outermost. In rev-vdW-DF2 it had the lowest surface energy of 8 endings of 5 low-index faces that aren't polar, each in its smallest cell, at chemical potentials midway between those of the film's equilibria with its two neighbouring solids. In rev-vdW-DF2's tests of this slab with Cl, CO and an adatom, a finer k-mesh than the energies' moved an energy of adsorption by up to 0.02 eV (0.9%), a wider cell (where the site was the same) by 0.02 eV (0.9%), and more held layers by 0.02 eV (1.2%), where the percentages are of those energies' mean size.", "method": "Plane-wave PAW DFT in our DFT code. rev-vdW-DF2 made the structures and vibrations, from starts that learned potentials proposed, and r²SCAN+rVV10, optB88-vdW and RPBE are single points on those structures. optB88-vdW is close kin to rev-vdW-DF2, so their agreement shows little. RPBE has no dispersion, so it binds large fragments too weakly, to the slab and to each other. A star marks what is adsorbed. Energies are electronic, with no zero-point energy unless they say so. PET-MAD ran with D3 dispersion. The slab is Al48Ru36, with its lowest 48 atoms held, in a cell of 1.07 nm² by 27.5 Å, with a dipole correction. Its k-mesh is 2×2 shifted for structures and 3×3 for energies, which are extrapolated from a Gaussian smearing of 0.2 eV. Each energy had a search for lower electronic states. rev-vdW-DF2's also tested for a magnet, and the other methods have spin only where it found one. In a bond or a structure the slab's atoms are marked (s) and the layer's (l), and z is from the slab's highest atom under the layer alone. Atoms count as bonded within 1.22 times the sum of their covalent radii plus 0.1 Å, and hollows of different stacking aren't told apart. Wavenumbers are with the slab held still, so by the reduced mass the stretch of a bond to one of its atoms is too low, by up to about half where that atom is much the lighter. The layer is held still too, so the stretch of a heavy atom's bond to one of its light atoms can be several times too low. The layer's copies are spectators, and whatever the equation names is added to them. Every structure has that same count, which stay whole on the slab but are arranged anew, and its energy is taken against the layer alone, as its own search arranged it, which needn't be the lowest way. What is added can squeeze the spectators into the rest of a small cell, which can cost more than on a wide face at this coverage. Only a metal atom that is added, bare or in a complex, may bond to spectators, and not if one of its ligands is their like. Any other bond to one counts as another species, and so as another step. Whether such a layer would form, or last at a process's temperature, isn't tested here. Each reactant and product is at its lowest found, in a cell of its own with the whole layer. But Al(CH3)2Cl* was sought by landing the free molecule, so a lower form may lie behind a barrier. A path may pass through such a form, and the values still count from the given one.", "the_layer_alone_in_rev-vdW-DF2": {"copies_by_their_bonds": {"O to 3 Al": 6, "O to 2 Al": 3, "O to 2 Al and 1 Ru": 2, "O to 3 Al and 1 Ru": 1}, "it_rebuilds_the_face": "It moves atoms of the slab by up to about 1.5 Å."}, "search": "The learned potential PET-MAD began 18 scans and 40 guesses with the bonds half made, tried tops in 80 further arrangements of the spectators, and refined the lowest. DFT tried 1 of its lowest paths, and a lower one may exist. Moves between sites, of the spectators too, are taken to be faster than the step.", "known_errors": ["Against 15 barriers of small molecules on Ru, Rh, Ir and NiAl, derived from measurements (three are those of functionals that match molecular beams, one of them RPBE), the mean absolute error was 0.41 eV (46% of the mean size) in rev-vdW-DF2, 0.50 (55%) in r²SCAN+rVV10, 0.35 (39%) in optB88-vdW and 0.16 (18%) in RPBE. On average rev-vdW-DF2 put the 7 from the gas 0.56 eV (77%) too low, the 5 splittings on the surface 0.29 eV (31%) too low and the 3 recombinations 0.28 eV (22%) too high. In rev-vdW-DF2, 29 differences between them of over 0.2 eV (0.87 on average) were 58% off, and 86% had the right sign. So rev-vdW-DF2 missed our pass mark (0.2 eV and 25%, with differences under 50% off and 85% right in sign). RPBE met it. Trends between faces are barely tested. No measured case had a halogen, a precursor or a large ligand, or was on Mo or a silicide.", "In all 26 whole reactions that were checked against tabulated enthalpies (of metal halides, carbonyls and RuO₄), all four methods put the way from the gaseous precursor to the film too far uphill, by a mean 1.6 to 1.9 eV a molecule (47% to 57% of the mean size). Their spread doesn't show this error, and how it's shared among the steps is unknown.", "That check is of clean faces. Among spectators only two values were checked, water's binding among O on Ru and CO's barrier to burning among O on Rh (with 0.44 of a layer, against the measured 0.5), and the mean absolute error was 0.18 eV (20% of the mean size) in rev-vdW-DF2, 0.33 (37%) in r²SCAN+rVV10, 0.18 (21%) in optB88-vdW and 0.27 (30%) in RPBE. These are too few for a pass.", "A lower arrangement may exist. A fragment that is no step's reactant has seldom had such a start.", "Of 161 random states and tops on covered faces, a search twice as long from another seed found one lower by over 0.1 eV for 29 (18%), by 1.12 eV at most, and only a higher one for 25. It found one for 1 of the 2 that had none.", "In 14 random cases with no spin in the narrower cells, VASP's r²SCAN+rVV10 gave the saddles' heights over their two ends within 0.008 eV of this program's on average (1.0% of their mean size), and 0.04 eV at worst."], "outcome": "The top is a saddle that was converged on DFT's forces, with a negative curvature along its mode. DFT relaxations from its two sides gave the structures before and after it. Those could stop at 0.05 eV/Å, so either may be a shelf and no true minimum.", "top_above_the_reactants_eV": {"covered": {"r²SCAN+rVV10": 0.39, "optB88-vdW": 0.32, "RPBE": 0.25}, "clean": {"rev-vdW-DF2": 0.88, "r²SCAN+rVV10": 1.2, "optB88-vdW": 0.81, "RPBE": 0.79}}, "in_rev-vdW-DF2": {"apart": {"Al(CH3)2Cl*": "Cl to 1 Al; Al to a spectator's O", "Al(CH3)Cl*": "Al to 2 Al; Cl to 1 Al; Al to a spectator's O (×2)", "CH3*": "C to 1 Al"}, "along_the_path": {"before": {"eV_against_the_top_on_the_structures_mesh": -0.21, "parting_Al1–C6_Å": 2.44, "bonded": "C to 1 Al; Al to a spectator's O"}, "top": {"eV_against_the_top_on_the_structures_mesh": 0.0, "parting_Al1–C6_Å": 3.63, "bonded": "Al to 1 Al; C to 1 Al; Al to a spectator's O"}, "after": {"eV_against_the_top_on_the_structures_mesh": -0.92, "parting_Al1–C6_Å": 4.48, "bonded": "Al to 2 Al; C to 1 Al; Al to a spectator's O (×2)"}}, "at_the_top": {"bonds_to_the_slab_Å": {"Al1–Al(s)": [3.07], "C6–Al(s)": [2.0]}, "own_bonds_Å": {"Al1–C2": 1.94, "Al1–Cl10": 2.1}, "bader_charge_e": 0.15, "bader_charges_e": {"Al1": 2.34, "C2": -0.75, "C6": -0.63, "Cl10": -0.81}, "work_function_eV": {"the_layer_alone": 4.89, "with_it": 4.82}, "wavenumbers_cm-1": "21i 37 49 75 119 142 149 154 191 249 347 461 538 639 642 659 683 706 1139 1195 1390 1398 1403 1411 2914 2940 2986 3004 3011 3032", "to_the_nearest_spectators_Å": ["Al1–O(l) 1.75", "H9–O(l) 2.73", "C6–O(l) 2.90"], "structure_Å": "Al1 0.00 0.00 2.43; C2 0.64 1.72 3.05; H3 0.06 2.54 2.61; H4 1.69 1.86 2.75; H5 0.59 1.81 4.14; C6 -3.50 -0.08 1.44; H7 -2.78 0.67 1.81; H8 -4.42 0.02 2.03; H9 -3.09 -1.08 1.63; Cl10 -0.24 -1.72 3.61; Al(s) 0.53 0.67 -0.52; Al(s) -4.03 0.33 -0.45; O(l) -0.56 -0.10 0.77; O(l) -2.33 -2.56 -0.53; O(l) -5.84 -0.32 -0.25"}}, "notes": ["Al(CH3)2Cl* is bound differently on the clean face (Al to 4 Al and 1 Ru; C to 1 Al; Cl to 1 Al), so the two faces' values are of unlike states.", "Al(CH3)Cl* is bound differently on the clean face (Al to 4 Al and 1 Ru; Cl to 1 Al), so the two faces' values are of unlike states.", "The two faces' tops are bound in unlike ways, so their difference includes a change of path."], "doubts": ["The barrier to getting through the layer from the gas has no estimate here, and may be what limits this step.", "Some of these results are doubtful; see the notes after them."], "notes_on_the_results": {"doubts": ["Al(CH3)2Cl*, with the layer, moves an atom of the slab by about 1.85 Å, so it doesn't simply lie on the face as that was cut.", "Al(CH3)Cl*, with the layer, moves an atom of the slab by about 1.75 Å, so it doesn't simply lie on the face as that was cut.", "CH3*, with the layer, moves an atom of the slab by about 2.04 Å, so it doesn't simply lie on the face as that was cut.", "In rev-vdW-DF2 2 of 4 starts of CH3* didn't stay as they were. The lowest of those moved an atom of the surface by 2.1 Å, 0.03 eV below the given state, which may be short-lived.", "The top, with the layer, moves an atom of the slab by about 1.69 Å, so it doesn't simply lie on the face as that was cut.", "The layer itself may not last. In rev-vdW-DF2 a structure of it in which one of the slab's atoms left its site lay 0.71 eV lower, and was set aside."]}, "run_times": ["a search for a fragment's layers with the learned potential PET-MAD (109 atoms): 3,048 s on 16 vCPUs (AMD EPYC).", "anneals by molecular dynamics, and relaxations with a learned potential, and not DFT (96 atoms): 109 s on one shared H100.", "relaxations with a learned potential, and not DFT (96 atoms): 2 s on one shared H100.", "rev-vdW-DF2 relaxation of a slab in our DFT code, 5 runs (96 atoms): 70 to 192 s each on 16 vCPUs (AMD EPYC).", "rev-vdW-DF2 single point on a slab in our DFT code, with a search for lower electronic states, 6 runs (96 to 106 atoms): 28 to 992 s each on 16 vCPUs (AMD EPYC, Intel Xeon).", "a search for a fragment's poses with the learned potential PET-MAD (94 atoms): 673 s on 16 vCPUs (AMD EPYC).", "a search for a step's saddles with the learned potential PET-MAD, 2 runs (94 to 106 atoms): 1,694 to 2,066 s each on 16 vCPUs (AMD EPYC).", "a search for a fragment's poses among spectators with the learned potential PET-MAD (106 atoms): 1,697 s on 16 vCPUs (AMD EPYC).", "rev-vdW-DF2 search for a saddle and its ends in our DFT code, with the learned potential PET-MAD choosing the steps (106 atoms): 529 s on 16 vCPUs (AMD EPYC).", "r²SCAN+rVV10 single point on a slab in our DFT code, with a search for lower electronic states, 3 runs (96 to 106 atoms): 112 to 154 s each on 16 vCPUs (AMD EPYC).", "optB88-vdW single point on a slab in our DFT code, with a search for lower electronic states, 3 runs (96 to 106 atoms): 39 to 67 s each on 16 vCPUs (AMD EPYC).", "RPBE single point on a slab in our DFT code, with a search for lower electronic states, 3 runs (96 to 106 atoms): 45 to 81 s each on 16 vCPUs (AMD EPYC, Intel Xeon).", "rev-vdW-DF2 force constants of an adsorbate by finite differences in our DFT code, 2 runs (106 atoms): 289 to 483 s each on 16 vCPUs (AMD EPYC)."]}